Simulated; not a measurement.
{"formula": "CsTi3Si2O(PO4)6", "space_group": "C2/c", "property": "Bader charges", "method": {"name": "r²SCAN+U (U = 1.4 eV on Ti), with Bader's analysis of the density", "program": "our DFT code", "known_error": "In our tests on over 100 crystals, our DFT code's and VASP's mean charges of an element differed by 0.01 e in the median, and by about 0.3 e at most, in perchlorates, where our DFT code's match a calculation with all the electrons."}, "notes": ["Sites are numbered by element in the order of the structure's list, and are given only where an element's atoms differ by 0.05 e or more.", "A Bader charge is not an oxidation state: in a salt it's usually smaller, and in an alloy it also counts how the atoms share the space.", "Our own script averages the atoms' charges, and gives any maximum of the density on a bond between two like atoms of a non-metal or metalloid to those atoms.", "The remaining notes are on the crystal's structure and ground state.", "r²SCAN+U can choose the wrong magnetic order, or give one to a crystal that really has none.", "A U can give moments to a compound with one d electron that really has none, as it does the metal SrVO₃, and VO₂, whose ions really pair.", "With a U, an order of the d orbitals can distort a crystal far more than it really does."], "caution": "The crystal's structure or ground state is in some doubt; see the notes after the results.", "values": {"mean_charges_e": {"Cs": 0.93, "Ti": 2.42, "Si": 3.37, "P": 3.91, "O": -1.54}, "charges_of_unlike_sites_e": {"Ti1": 2.22, "Ti2": 2.51, "O1": -1.69, "O2": -1.48, "O3": -1.47, "O4": -1.64, "O5": -1.53, "O6": -1.64, "O7": -1.53, "O8": -1.47, "O9": -1.48, "O10": -1.47, "O11": -1.48, "O12": -1.64, "O13": -1.52}, "mean_basin_volumes_Å3": {"Cs": 37.5, "Ti": 7.2, "Si": 2.7, "P": 2.7, "O": 16.2}}, "structure": {"cell": {"a": 8.218, "b": 14.246, "c": 17.65, "beta": 90.5}, "sites": [["Cs", "4e", 0, 0.3358, 0.25], ["Ti", "4e", 0, 0.6657, 0.25], ["Ti", "8f", 0.0004, 0.3332, 0.4808], ["Si", "8f", 0.0014, 0.0002, 0.5898], ["P", "8f", 0.1424, 0.4757, 0.6086], ["P", "8f", 0.1447, 0.1919, 0.6088], ["P", "8f", 0.2173, 0.1673, 0.1083], ["O", "4a", 0, 0, 0], ["O", "8f", 0.026, 0.2224, 0.5463], ["O", "8f", 0.0384, 0.4411, 0.0826], ["O", "8f", 0.0683, 0.0991, 0.122], ["O", "8f", 0.0861, 0.4412, 0.6841], ["O", "8f", 0.1177, 0.0829, 0.6218], ["O", "8f", 0.1213, 0.2377, 0.6841], ["O", "8f", 0.1445, 0.2612, 0.0839], ["O", "8f", 0.1542, 0.4014, 0.5464], ["O", "8f", 0.1789, 0.298, 0.417], ["O", "8f", 0.1791, 0.3758, 0.9539], ["O", "8f", 0.1801, 0.0163, 0.878], ["O", "8f", 0.1988, 0.3229, 0.8161]], "relaxed_in": "r²SCAN+U (U = 1.4 eV on Ti)", "starting_structure": "a measured one from the Crystallography Open Database"}, "ground_state": {"method": "r²SCAN+U", "program": "our DFT code", "energy_above_hull_meV_per_atom": 0, "magnetic_order": "ferromagnetic", "kind_of_order_is_decided_in_this_method": false}, "notes_on_the_results": {"notes": ["The basins leave out 6% of the cell, where the density is under 0.001 electrons per bohr³.", "The remaining notes are on the crystal's structure and ground state.", "The crystal's relaxation began in space group P-31c with 74 atoms in the primitive cell, and didn't keep that symmetry.", "The magnetic order is undecided, since the lowest states are too close to rank with confidence."]}, "run_times": {"this_property": ["Our DFT code, r²SCAN+U single point with Bader charges (148 atoms, 24 k-points, spin-polarised): 24 min on 32 vCPUs (Intel Xeon)."]}}